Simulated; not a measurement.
{"formula": "KLiZnP2O7", "space_group": "Pmc2_1", "property": "elastic stiffness", "method": {"name": "r²SCAN, from the stresses under small strains with the atoms relaxed, at 0 K", "program": "dft", "known_error": "In our tests of r²SCAN on semiconductors and insulators without moments, the bulk modulus was typically 6% from the measured one (167 crystals), and the shear modulus 4%, mostly too high (57)."}, "notes": ["The remaining notes are on the crystal's structure and ground state.", "The gap in r²SCAN is typically 20 to 30% too narrow, by our tests."], "caution": "Some of these results are doubtful; see the notes after them.", "structure": {"cell": {"a": 12.424, "b": 5.054, "c": 10.24}, "sites": [["K", "2a", 0, 0.0097, 0], ["K", "2b", 0.5, 0.5075, 0.2757], ["Li", "4c", 0.2509, 0.4632, 0.9868], ["Zn", "4c", 0.2493, 0.0387, 0.2835], ["P", "4c", 0.1174, 0.4733, 0.7304], ["P", "4c", 0.3825, 0.0307, 0.5359], ["O", "2a", 0, 0.4493, 0.2879], ["O", "2b", 0.5, 0.0592, 0.9835], ["O", "4c", 0.1245, 0.172, 0.7423], ["O", "4c", 0.1265, 0.4252, 0.0934], ["O", "4c", 0.1951, 0.391, 0.3256], ["O", "4c", 0.3057, 0.1173, 0.9443], ["O", "4c", 0.3747, 0.078, 0.1749], ["O", "4c", 0.3735, 0.3259, 0.5269]], "relaxed_in": "r²SCAN", "starting_structure": "a calculated one from the Materials Project"}, "values": {"bulk_modulus_GPa": null, "shear_modulus_GPa": null, "young_modulus_GPa": null, "poisson_ratio": null, "elastically_stable": null, "elastic_constants_GPa": null, "density_g_per_cm3": 2.95}, "ground_state": {"method": "r²SCAN", "program": "dft", "energy_above_hull_meV_per_atom": 0, "magnetic_order": "none"}, "notes_on_the_results": {"notes": ["A strain of about 1% moves atoms by up to 0.32 Å, too far for the stresses to be taken as linear in it, so there are no reliable elastic constants. The crystal is very soft along that motion, or unstable. Atoms of the site O6, counting that element's sites in the structure's order, move furthest, one of them roughly along [11−1], under the strain ε₂ = −1%, ε₅ = +1.5% (x along a and y in the plane of a and b).", "A linear fit to the stresses all the same gives, in GPa, C₁₁ = 85.8, C₁₂ = 25.0, C₁₃ = 39.2, C₂₂ = 72.9, C₂₃ = 11.9, C₃₃ = 72.8, C₄₄ = 14.4, C₅₅ = −5.6, C₆₆ = 12.8 (atoms relaxed under strains of about 1%, x along a and y in the plane of a and b). By those the crystal would be mechanically unstable, but such a fit can't show that it is. These numbers may be far off, and don't count as results."]}, "run_times": {"this_property": ["r²SCAN relaxation in a fixed cell for the elastic constants, 6 runs (48 atoms, 36 k-points): from 65 s (8 steps) to 1.9 min (10 steps) on 16 vCPUs (AMD EPYC), summing to 8.4 min."]}}